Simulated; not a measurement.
{"formula": "Yb2Ti2O7", "space_group": "Fd-3m", "property": "relaxed structure and ground state", "method": {"name": "vdW-DF-cx", "program": "VASP 6.6.1", "in_general": "The crystal is relaxed with density functional theory in VASP, a plane-wave PAW code, using vdW-DF-cx, a nonlocal van der Waals functional, with spin. DFT starts from a learned potential's guess (PET-MAD or PET-OMat) where that lies near the starting structure, and from the starting structure too where the guess goes far. A few collinear magnetic orders are tried wherever a moment survives, and the relaxation keeps the starting symmetry unless such an order lowers it. All this is at 0 K, for perfectly ordered crystals, without zero-point energy, spin–orbit coupling or a Hubbard U. VASP gives the energies, forces and stresses, and our own optimiser moves the atoms and the cell, with the stress corrected for the finite cutoff.", "caveats": ["The ground state's runs didn't search the filling of the open d or f shell, so a state of lower energy, perhaps with a gap, may have been missed."]}, "notes": ["Yb's 4f electrons are in the valence. Functionals often place such levels poorly, and we haven't tested vdW-DF-cx on them."], "values": {"volume_Å3_per_atom": 11.42, "density_g_per_cm3": 7.32, "formation_energy_eV_per_atom": -3.2, "band_gap_eV": 0.0, "magnetic_order": "ferromagnetic", "net_spin_moment_μB_per_formula_unit": 2.0, "largest_atomic_spin_moment_μB": 0.77}, "structure": {"origin_choice": 2, "cell": {"a": 10.017}, "sites": [["Yb", "16c", 0, 0, 0], ["Ti", "16d", 0.5, 0.5, 0.5], ["O", "8a", 0.125, 0.125, 0.125], ["O", "48f", 0.4192, 0.125, 0.125]], "relaxed_in": "vdW-DF-cx", "starting_structure": "a measured one from the Crystallography Open Database", "before_relaxation": {"space_group": "Fd-3m", "origin_choice": 2, "cell": {"a": 10.034}, "sites": [["Yb", "16c", 0, 0, 0], ["Ti", "16d", 0.5, 0.5, 0.5], ["O", "8a", 0.125, 0.125, 0.125], ["O", "48f", 0.419, 0.125, 0.125]]}}, "measured": ["Measured at 293 K: a = 10.034 Å (Uno et al., Journal of the Ceramic Society of Japan 126, 341, 2018; COD 1549366). The relaxed volume is 0.5% smaller. In the measured cell, the relaxed fractional coordinates put every atom within 0.01 Å of its measured place."], "notes_on_the_results": {"notes": ["Relaxed Yb₂Ti₂O₇: space group Fd-3m, 22 atoms in the primitive cell, 11.42 Å³ per atom, 7.32 g/cm³", "Neighbours: Yb has 8 O (2 at 2.17 and 6 at 2.45 Å, the nearest two 180° apart). Ti has 6 O at 1.95 Å [TiO₆ octahedron, angles 83 to 97°]. O1 has 4 Yb at 2.17 Å. O2 has 2 Ti at 1.95 Å (131° apart) and 2 Yb at 2.45 Å. The shortest Yb–Yb distance is 3.54 Å, Yb–Ti 3.54 Å and Ti–Ti 3.54 Å.", "Formation energy: −3.200 eV per atom, from fcc Yb (space group Fm-3m), ω-Ti (space group P6/mmm; vdW-DF-cx puts this form 14 meV per atom lower than hcp Ti) and O₂ molecules.", "Magnetism: ferromagnetic, with a net moment of 2.00 μB per formula unit (μ₀M = 0.185 T). The moments within atomic spheres, whose radii are about 0.4 of each atom's shortest bond and so grow with it, are Yb 0.77, O1 0.13, O2 0.06 μB.", "This is the lowest state found from 14 collinear starts. On the structure relaxed from parallel spins, rougher runs with fewer k-points give the states these energies in meV per Yb, by the share of Yb–Yb pairs that are opposed: parallel, 0; 1/3 at 3.54 Å and 2/3 at 6.13 Å, +9.5; 2/3 at 3.54 Å and 2/3 at 6.13 Å, +16.5; 2/3 at 3.54 Å and 1/3 at 6.13 Å, +16.7. With the full k-points, and relaxed only where that promised a gain, the best other state lies 9.6 meV per Yb higher. The list leaves out the state without moments, which lies at +134.", "Band gap (vdW-DF-cx): none, so it is a metal. The density of states at the Fermi level, averaged over about 0.1 eV, is 0.93 per eV per atom. Its spin polarisation is 100%, in favour of the minority spin. It is a half-metal: the majority spin has a gap of 2.73 eV, with the Fermi level 0.25 eV above the gap's lower edge."]}, "run_times": {"this_calculation": ["VASP, vdW-DF-cx single point, 17 runs: from 3.2 min (22 atoms, 4×4×4 k-mesh, spin-polarised, light settings) to 1.7 h (44 atoms, 108 k-points, spin-polarised) on 32 vCPUs, summing to 6.6 h.", "The learned potential PET-OMat, finite-difference Hessian to precondition DFT's relaxation (22 atoms): 8 s on 4 vCPUs (Intel Xeon).", "VASP, vdW-DF-cx relaxation (22 atoms, 4×4×4 k-mesh, spin-polarised, 5 steps): 17 min on 32 vCPUs (Intel Xeon).", "VASP, vdW-DF-cx single point with band energies (22 atoms, 6×6×6 k-mesh, bands at 34 k-points, spin-polarised): 19 min on 32 vCPUs (Intel Xeon).", "Together these used 231 vCPU-hours."]}}